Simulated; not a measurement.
{"formula": "K2Cu3ZnF12", "space_group": "R-3m", "property": "magnetocrystalline anisotropy and orbital moments", "method": {"name": "r²SCAN with spin–orbit coupling, by second variation with a local stand-in for r²SCAN's exchange–correlation kernel in the spins' response", "program": "dft", "known_error": "On 20 ferromagnetic metals in our tests, given their measured structures and orders, it had the measured easy direction for 15 and the anisotropy constant within a factor of two for 10, but another order can reverse its sign."}, "notes": ["These values belong to the calculated collinear order, which may well not be the real one, and another order would have others.", "The finest k-mesh has 1,296 points, with 145 empty bands and a smearing of 0.1 eV.", "An element's sites are numbered as they come in the structure.", "The remaining notes are on the crystal's structure and ground state.", "Without a U, r²SCAN can turn an insulating oxide or halide with moments into a metal.", "r²SCAN can give a metal moments that are too large, or that the real one lacks, and can choose the wrong order."], "caution": "The crystal's structure or ground state is in some doubt; see the notes after the results.", "structure": {"cell": {"a": 7.204, "c": 17.191}, "sites": [["K", "6c", 0, 0, 0.3662], ["Cu", "9d", 0.5, 0, 0.5], ["Zn", "3a", 0, 0, 0], ["F", "18h", 0.1296, 0.8704, 0.1868], ["F", "18h", 0.1386, 0.8614, 0.9407]], "relaxed_in": "r²SCAN", "starting_structure": "a calculated one from the Alexandria database"}, "values": {"anisotropy_constant_MJ_per_m3": null}, "ground_state": {"method": "r²SCAN", "program": "dft", "energy_above_hull_meV_per_atom": 5, "magnetic_order": "ferrimagnetic", "kind_of_order_is_decided_in_this_method": false}, "notes_on_the_results": {"notes": ["None of the figures below is given as a value, since it is an oxide or a halide that comes out as a metal, which is often false and then spoils the anisotropy.", "Spin–orbit coupling is added to the collinear state by second variation. In r²SCAN the spin moments within atomic spheres are Cu 1.05 and −1.06; F1 0.14 and 0.00; F2 0.09 and −0.09 μB. The net spin moment gives μ₀M = 0.07 T.", "The easiest direction comes out as [1 −1 −0.02]. Spins along [0.04 −0.04 1] cost 0.078 meV per magnetic atom more, and along [110], the hardest, 0.128. The barrier between the first two is K = 0.146 MJ/m³, to within about 0.058 from the k-points and their smearing. The order has less symmetry than the crystal, and these directions are for one of its domains.", "Orbital moments within atomic spheres, in second variation, with the spins along [1 −1 −0.02] and then along [0.04 −0.04 1], and positive where parallel to the atom's spin: Cu 0.069 and 0.064; F1 −0.002 and −0.003 μB.", "In the calculated order, spins are opposed in 2/3 of the Cu–Cu pairs at 3.60 Å. The real crystal's pattern can be another.", "The remaining notes are on the crystal's structure and ground state.", "The magnetic order is undecided, since the lowest states are too close to rank with confidence.", "In its magnetic order, a distortion strains the crystal by up to 1.1% and shifts atoms by up to 0.05 Å, which is averaged out in the structure that is given.", "The ground state's Fermi level lies about 0.4 eV above a gap of about 0.4 eV, with 1 electron between them for every 18 atoms."]}, "run_times": {"this_property": ["r²SCAN single point with force-theorem magnetic anisotropy, 2 runs (18 atoms, 162 k-points, spin-polarised): 1.8 min and 7.1 min (1,296-point k-mesh for the non-self-consistent bands) on 16 vCPUs (Intel Xeon).", "pymatgen, Ewald sums of magnetic dipoles: 2 s on 4 vCPUs (AMD EPYC).", "Together these used 2.4 vCPU-hours."]}}